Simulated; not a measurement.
{"step": "Al(hfac)I* → AlI* + hfac*", "abbreviations": {"hfac": "hexafluoroacetylacetonate, C5HO2F6"}, "face": "θ-CuAl₂(001)", "about": "Part of a network of reactions for the thermal atomic layer deposition of CuAl2 on itself. The slab was cut from the crystal at rev-vdW-DF2's lattice (a = 6.044, c = 4.870 Å), and is 7.1 Å thick, with its lowest 55% of atoms held and Al outermost. In rev-vdW-DF2 it had the lowest surface energy of 29 endings of 9 low-index faces that aren't polar, each in its smallest cell, at chemical potentials midway between those of the film's equilibria with its two neighbouring solids. In rev-vdW-DF2's tests of this slab with Cl, CO and an adatom, a finer k-mesh than the energies' moved an energy of adsorption by up to 0.07 eV (5.8%), a wider cell (where the site was the same) by 0.02 eV (1.8%), and more held layers by 0.10 eV (8.0%), where the percentages are of those energies' mean size. The film is taken to be this form of the crystal, though it may grow in another, or be amorphous.", "method": "Plane-wave PAW DFT in our DFT code. rev-vdW-DF2 made the structures and vibrations, from starts that learned potentials proposed, and r²SCAN+rVV10, optB88-vdW and RPBE are single points on those structures. optB88-vdW is close kin to rev-vdW-DF2, so their agreement shows little, and RPBE has no dispersion, so it binds large fragments too weakly. A star marks what is adsorbed. Each fragment is alone in its cell on a clean face, where a film that grows is crowded and rough. Energies are electronic, with no zero-point energy unless they say so. The slab is Al80Cu30, with its lowest 60 atoms held, in a cell of 1.83 nm² by 25 Å, with a dipole correction. Its k-mesh is 2×2 shifted for structures and 3×3 for energies, which are extrapolated from a Gaussian smearing of 0.2 eV. Each energy had a search for lower electronic states. rev-vdW-DF2's also tested for a magnet, and the other methods have spin only where it found one. Wavenumbers are with the slab held still, so by the reduced mass the stretch of a bond to one of its atoms is too low, by up to about half where that atom is much the lighter. Reactants and products are each at their lowest found, and apart, from runs that aren't among those timed here. Atoms count as bonded within 1.22 times the sum of their covalent radii plus 0.1 Å, and hollows of different stacking aren't told apart.", "search": "The learned potential PET-MAD began 32 scans, and refined the lowest, which it also tried at 24 other places. Another learned potential climbed from 32 copies of the lowest tops. DFT tried 2 of the lowest paths, and a lower one may exist. Moves between sites and conformers are taken to be faster than the step. One calculator jumped between all these structures, which is the likely cause of any warning on its trajectory's energy.", "known_errors": ["Against 15 barriers of small molecules on Ru, Rh, Ir and NiAl, derived from measurements (three are those of functionals that match molecular beams, one of them RPBE), the mean absolute error was 0.41 eV (46% of the mean size) in rev-vdW-DF2, 0.50 (55%) in r²SCAN+rVV10, 0.35 (39%) in optB88-vdW and 0.16 (18%) in RPBE. On average rev-vdW-DF2 put the 7 from the gas 0.56 eV (77%) too low, the 5 splittings on the surface 0.29 eV (31%) too low and the 3 recombinations 0.28 eV (22%) too high. In rev-vdW-DF2, 29 differences between them of over 0.2 eV (0.87 on average) were 58% off, and 86% had the right sign. So rev-vdW-DF2 missed our pass mark (0.2 eV and 25%, with differences under 50% off and 85% right in sign). RPBE met it. Trends between faces are barely tested. No measured case had a halogen, a precursor or a large ligand, or was on Mo or a silicide.", "In all 26 whole reactions that were checked against tabulated enthalpies (of metal halides, carbonyls and RuO₄), all four methods put the way from the gaseous precursor to the film too far uphill, by a mean 1.6 to 1.9 eV a molecule (47% to 57% of the mean size). Their spread doesn't show this error, and how it's shared among the steps is unknown.", "A random 162 steps were searched again on PET-MAD alone, about three times as hard and from another seed. In rev-vdW-DF2 its top was over 0.1 eV lower (about 14% of a typical barrier) in 24, and that much higher in 11. Only 10 of the lower ones were converged saddles that lead to the products, and those were at most 0.5 eV lower.", "As a test of the program alone, VASP made r²SCAN+rVV10 single points on the same structures for 1099 steps of smaller fragments without spin. Its barriers differed from our DFT code's by a mean 0.004 eV (0.6% of their mean size), and by at most 0.03."], "outcome": "The top is a saddle that was converged on DFT's forces, with a negative curvature along its mode. DFT relaxations from its two sides gave the structures before and after it. Those could stop at 0.05 eV/Å, so either may be a shelf and no true minimum.", "top_above_the_reactants_eV": {"rev-vdW-DF2": 0.68, "r²SCAN+rVV10": 0.77, "optB88-vdW": 0.77, "RPBE": 0.75, "range": "0.09 eV, 12% of their mean size (0.09 eV without RPBE)"}, "reaction_energy_eV": {"rev-vdW-DF2": 0.18, "r²SCAN+rVV10": 0.38, "optB88-vdW": 0.22, "RPBE": 0.14, "range": "0.24 eV, 104% of their mean size (0.20 eV without RPBE)", "signs": "agree"}, "rates": {"about": "By transition-state theory, at kT/h over the highest in free energy of the top and the two sides, with no tunnelling, diffusion or count of equivalent paths. Where two fragments meet, a constant is per site, and is to be multiplied by both coverages. The adsorbate's atoms vibrate harmonically on a rigid slab, with imaginary modes and those under 50 cm⁻¹ raised to that, which understates the entropy of what is loosely bound.", "°C": [200, 300, 400], "forward": {"rev-vdW-DF2_zero_point_change_to_the_top_eV": 0.0, "rev-vdW-DF2_prefactor_over_the_top_at_300_°C_per_s": "2.2e+13", "log10_rate_constant_per_s": {"rev-vdW-DF2": [6.0, 7.3, 8.3], "r²SCAN+rVV10": [5.0, 6.5, 7.6], "optB88-vdW": [5.0, 6.5, 7.6], "RPBE": [5.2, 6.7, 7.7], "range": [1.0, 0.8, 0.7], "range_without_RPBE": [1.0, 0.8, 0.7]}}, "backward": {"rev-vdW-DF2_zero_point_change_to_the_top_eV": 0.04, "rev-vdW-DF2_prefactor_over_the_top_at_300_°C_per_s": "9.4e+12", "log10_rate_constant_per_s": {"rev-vdW-DF2": [7.2, 8.2, 9.0], "r²SCAN+rVV10": [8.5, 9.3, 9.8], "optB88-vdW": [6.7, 7.8, 8.6], "RPBE": [6.1, 7.3, 8.2], "range": [2.4, 2.0, 1.6], "range_without_RPBE": [1.8, 1.5, 1.2]}}}, "in_rev-vdW-DF2": {"apart": {"Al(hfac)I*": "O to 1 Al (×2); C to 1 Al (×2)", "AlI*": "Al to 4 Al and 1 Cu; I to 1 Al", "hfac*": "O to 2 Al (×2); C to 1 Al (×2); C to 2 Al"}, "along_the_path": {"before": {"eV_against_the_top_on_the_structures_mesh": -0.26, "parting_Al1–O3_Å": 1.92, "bonded": "Al to 3 Al and 1 Cu; I to 1 Al; O to 1 Al; C to 1 Al; O to 2 Al"}, "top": {"eV_against_the_top_on_the_structures_mesh": 0.0, "parting_Al1–O3_Å": 3.12, "bonded": "Al to 3 Al and 1 Cu; I to 1 Al; O to 2 Al (×2); C to 1 Al"}, "after": {"eV_against_the_top_on_the_structures_mesh": -0.01, "parting_Al1–O3_Å": 3.34, "bonded": "Al to 3 Al and 1 Cu; I to 1 Al; O to 2 Al (×2); C to 1 Al"}}, "at_the_top": {"bonds_to_the_slab_Å": {"Al1–Al(s)": [2.56, 2.58, 3.16], "Al1–Cu(s)": [2.65], "I2–Al(s)": [3.0], "O3–Al(s)": [1.86, 2.4], "C7–Al(s)": [2.11], "O8–Al(s)": [1.89, 1.9]}, "own_bonds_Å": {"Al1–I2": 2.67, "O3–C4": 1.35, "C4–C5": 1.34, "C5–C7": 1.48, "C7–O8": 1.49, "C7–C9": 1.52, "C9–F10": 1.36, "C9–F11": 1.37, "C9–F12": 1.36, "C4–C13": 1.5, "C13–F14": 1.38, "C13–F15": 1.35, "C13–F16": 1.36}, "bader_charge_e": -2.82, "bader_charges_e": {"Al1": 0.55, "I2": -0.67, "O3": -1.39, "C4": 0.56, "C5": -0.03, "C7": -0.08, "O8": -1.41, "C9": 1.69, "F10": -0.62, "F11": -0.67, "F12": -0.64, "C13": 1.71, "F14": -0.64, "F15": -0.63, "F16": -0.62}, "work_function_eV": {"clean": 4.06, "with_it": 4.47}, "d_band_centre_of_the_bonded_atoms_when_clean_eV": -3.81, "largest_move_of_a_slab_atom_Å": 0.48, "wavenumbers_cm-1": "28 31 42 42 48 57 67 68 69 100 120 138 164 186 215 238 245 286 299 349 357 361 431 481 484 493 518 566 578 625 644 683 722 748 818 826 926 997 1028 1062 1077 1106 1126 1175 1265 1322 1648 3099", "structure_Å": "Al1 0.00 0.00 1.65; I2 0.66 2.14 3.11; O3 -2.91 1.12 1.73; C4 -3.61 1.78 2.68; C5 -3.69 3.12 2.79; H6 -4.31 3.53 3.58; C7 -3.00 4.12 1.94; O8 -1.79 3.61 1.25; C9 -2.56 5.25 2.86; F10 -1.99 4.83 4.02; F11 -1.61 6.05 2.27; F12 -3.60 6.04 3.19; C13 -4.31 0.85 3.63; F14 -5.06 -0.08 2.94; F15 -5.15 1.48 4.47; F16 -3.43 0.14 4.37; Cu(s) -0.17 0.85 -0.86; Al(s) -2.08 1.98 0.32; Al(s) -1.73 -1.17 0.14; Al(s) 1.86 -0.66 0.02; Al(s) 1.34 2.56 0.22; Al(s) -4.13 -0.08 0.04; Al(s) -4.21 4.51 0.26; Al(s) -1.08 4.79 -0.06"}}, "notes": ["Whatever has over nine atoms other than H is in a wider cell than the rest. Each energy is taken against its own cell's clean slab."], "doubts": ["Some of these results are doubtful; see the notes after them."], "notes_on_the_results": {"doubts": ["hfac* moves an atom of the slab by 0.89 Å, so it doesn't simply lie on the face as that was cut.", "On a rigid slab the saddle has no imaginary mode, so its lowest one is left out of the rates."]}, "run_times": ["a search for a fragment's poses with the learned potential PET-MAD (126 atoms): 1,504 s on 16 vCPUs (AMD EPYC).", "a search for a step's saddles with the learned potential PET-MAD (126 atoms): 2,368 s on 16 vCPUs (AMD EPYC).", "rev-vdW-DF2 search for a saddle and its ends in our DFT code, with the learned potential PET-MAD choosing the steps (126 atoms): 3,595 s on 16 vCPUs (AMD EPYC).", "rev-vdW-DF2 relaxation of a slab in our DFT code (110 atoms): 31 s on 16 vCPUs (AMD EPYC).", "rev-vdW-DF2 single point on a slab in our DFT code, with a search for lower electronic states, 3 runs (110 to 126 atoms): 31 to 419 s each on 16 vCPUs (AMD EPYC).", "r²SCAN+rVV10 single point on a slab in our DFT code, with a search for lower electronic states, 2 runs (110 to 126 atoms): 165 to 221 s each on 16 vCPUs (AMD EPYC).", "optB88-vdW single point on a slab in our DFT code, with a search for lower electronic states, 2 runs (110 to 126 atoms): 66 to 140 s each on 16 vCPUs (AMD EPYC).", "RPBE single point on a slab in our DFT code, with a search for lower electronic states, 2 runs (110 to 126 atoms): 41 to 106 s each on 16 vCPUs (AMD EPYC).", "searches for saddles and their ends with a learned potential, and not DFT (126 atoms): 34 s on one shared H100.", "rev-vdW-DF2 force constants of an adsorbate by finite differences in our DFT code, 3 runs (126 atoms): 856 to 1,446 s each on 16 vCPUs (AMD EPYC)."]}